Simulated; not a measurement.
{"material": "amorphous Y₇₂Al₁₅Hf₁₃ oxide", "nominal_atomic_percent": {"Al": 5.85, "Hf": 5.07, "O": 61.01, "Y": 28.07}, "how_its_cells_were_made": "The learned potential PET-MAD-S 1.6 cooled 6 melts of about 100 atoms (starting temperature 3600 to 4200 K) at 78 to 270 K/ps, with its pressure corrected to DFT's, to 45% of their starting temperature, and then to 300 K in a few ps. VASP, in r²SCAN+rVV10 without spin, then relaxed each glass's atoms and volume at 0 K. Springs kept the hot anions from pairing. So fast a quench leaves more disorder than a real glass has, and the composition may really crystallise or unmix.", "cell": "Number 2 of 6. One cell's values scatter about the glass's.", "atoms_in_the_cell": {"Al": 6, "Hf": 5, "O": 61, "Y": 28}, "structure": {"method": "A learned potential's quench, last relaxed in r²SCAN+rVV10 by our DFT code.", "cubic_cell_side_angstrom": 11.059, "positions_angstrom": {"Al": [[5.16, 2.21, 4.35], [9.72, 9.11, 0.34], [6.23, 8.73, 4.13], [9.49, 6.9, 8.92], [0.05, 9.47, 9.05], [1.76, 9.98, 7.02]], "Hf": [[5.91, 1.43, 9.18], [0.0, 1.24, 1.78], [11.06, 3.78, 3.99], [2.11, 2.14, 9.91], [9.43, 0.83, 8.48]], "O": [[8.75, 7.68, 10.32], [1.92, 8.48, 2.69], [5.66, 3.25, 9.83], [5.92, 1.34, 7.21], [0.99, 6.04, 0.85], [6.87, 5.4, 5.56], [9.66, 7.79, 1.69], [3.51, 2.73, 0.38], [9.69, 10.28, 9.84], [10.39, 5.52, 9.48], [3.81, 1.0, 9.11], [6.89, 1.95, 4.51], [9.74, 7.69, 4.45], [0.45, 2.99, 5.74], [6.92, 4.6, 2.8], [9.06, 3.84, 4.63], [1.15, 3.73, 10.54], [7.85, 4.92, 0.18], [4.53, 8.53, 3.97], [10.78, 7.9, 8.25], [4.51, 3.17, 2.98], [3.15, 5.97, 3.36], [2.49, 2.93, 8.01], [7.92, 1.9, 9.25], [6.86, 10.24, 3.48], [5.93, 10.72, 10.14], [1.71, 5.66, 7.49], [4.13, 0.82, 4.4], [1.8, 0.35, 5.93], [0.62, 5.58, 4.52], [0.09, 1.84, 8.83], [7.14, 7.53, 3.22], [8.27, 7.25, 7.73], [4.63, 5.62, 1.11], [5.87, 5.52, 8.55], [1.59, 8.72, 5.77], [10.48, 10.36, 1.57], [5.81, 8.08, 0.68], [1.24, 3.07, 2.41], [10.87, 10.38, 7.39], [1.51, 0.85, 0.34], [9.3, 10.38, 4.98], [0.3, 8.65, 10.7], [3.64, 10.14, 7.03], [6.91, 8.79, 5.73], [1.79, 9.68, 8.8], [4.23, 6.14, 6.16], [1.5, 0.28, 3.01], [3.87, 10.46, 1.64], [10.14, 1.75, 3.52], [8.11, 10.3, 7.73], [3.13, 8.18, 10.8], [3.17, 5.51, 9.8], [9.69, 2.45, 0.99], [9.95, 5.01, 2.54], [8.03, 9.59, 0.84], [8.97, 1.48, 6.6], [6.57, 1.69, 1.52], [4.67, 3.3, 5.7], [9.02, 4.12, 7.65], [5.52, 8.3, 8.73]], "Y": [[6.13, 10.59, 1.35], [4.87, 6.73, 10.21], [4.99, 5.07, 4.22], [3.17, 1.47, 2.2], [0.3, 6.93, 2.77], [2.59, 4.6, 1.16], [7.63, 6.97, 1.13], [8.94, 9.39, 3.09], [10.33, 4.49, 0.43], [8.42, 5.88, 4.11], [9.51, 8.7, 6.42], [2.2, 6.65, 5.57], [7.42, 9.23, 9.48], [7.3, 0.02, 5.79], [7.67, 3.33, 6.17], [8.18, 2.71, 2.75], [0.23, 3.91, 7.79], [1.38, 6.76, 9.77], [10.81, 0.88, 5.47], [5.7, 3.66, 1.01], [3.77, 4.7, 7.83], [1.75, 9.75, 0.94], [3.97, 9.8, 9.17], [7.57, 4.25, 9.26], [6.18, 7.04, 6.95], [2.81, 10.01, 4.29], [3.59, 1.36, 6.74], [3.94, 7.65, 2.04]]}}, "density": {"method": "The volume that VASP's r²SCAN+rVV10 gave after the learned potential's quench.", "known_error": "It was 4% from the measured density (root mean square) in 45 oxide glasses and dense films.", "g_per_cm3": 5.55}, "thermal_conductivity": {"method": "Calculated by the harmonic theory of Allen and Feldman, in r²SCAN+rVV10 without spin, by our plane-wave PAW DFT code. That relaxed the cell's atoms again at its volume, to 0.003 eV/Å, and found its force constants by perturbation theory, at 500 eV and Γ. They were interpolated to 4×4×4 wavevectors, with the long-ranged forces of the Born charges. A mode's diffusivity sums its couplings to the others by the heat flux, and we gave that sum's delta function a Gaussian's standard deviation of 1.1 meV, which is four spacings of the lower half of the modes. The modes have Bose–Einstein statistics, and the structure is frozen at every temperature. Anharmonicity, the long free paths of sound waves, any electrons' heat and a film's interfaces are left out.", "known_error": "It usually reads low, and it failed its check on films. For about 55 bulk oxide glasses at room temperature, it gave a median 0.8 of the measured value, and 0.65 to 1.1 for eight in ten. About a quarter of those were measured as diffusivities, which we multiplied by our own heat capacities. For 19 oxide and nitride films the median was 0.8 too, but that range was 0.5 to 1.6, and it predicted the changes between one laboratory's films no better than assuming none. In–Zn and In–Ga–Zn oxides read 0.45 to 0.75, and no oxide of Hf or Zr could be checked. Other temperatures are nearly unchecked, and the cold values can be much lower still, as Si₃N₄'s was at 100 K.", "at_300_k_w_per_m_k": 0.899, "along_x_y_and_z_at_300_k_w_per_m_k": [0.882, 0.894, 0.921], "by_temperature_w_per_m_k": {"100 K": 0.459, "150 K": 0.636, "200 K": 0.758, "250 K": 0.842, "300 K": 0.899, "400 K": 0.968, "500 K": 1.01, "600 K": 1.03}}, "dielectric_response": {"method": "Perturbation theory in r²SCAN+rVV10 by our DFT code, on a shifted 2×2×2 mesh, with the ions' part from the harmonic modes at Γ. One soft mode can dominate that part in a cell.", "known_error": "These weren't themselves checked against measurements. In 356 oxide cells both constants were a median 2% above those of a method in VASP, whose static constant erred by about 25% against measured oxides. That one was 1.6 to 1.8 times too high for five of nine films with much La or Zr, and only 0.4 to 0.6 of the four highest measured constants, those of Nb₂O₅, SrTa₂O₆, LaLuO₃ and a bismuth borate.", "electronic_dielectric_constant": 3.85, "static_dielectric_constant": 17.3, "mean_born_charges_e": {"Al": 2.74, "Hf": 4.68, "O": -2.35, "Y": 3.7}}, "notes_on_the_results": {"remarks": ["1 of the 6 melts showed Bragg peaks at first, and ended amorphous only when cooled again, faster."]}, "run_times": ["r²SCAN+rVV10 relaxation, perturbation theory with a field and Allen–Feldman sums in our DFT code (100 atoms): 572 s on 16 vCPUs (AMD EPYC)."]}